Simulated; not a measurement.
{"formula": "C5H11Cl2N3", "space_group": "P2_1", "property": "relaxed structure and formation energy", "method": {"name": "r²SCAN+rVV10", "program": "dft", "known_error": "On molecular and organic crystals with hydrogen in our tests, none with a Hubbard U, it put 14 formation energies 0.1 eV per atom below their measured enthalpies, and made volumes 5% too small, on average. Its competing phases and elements may have used any of our builds. Put on one zero, their energies agreed within 0.13 meV per atom in nine of ten, but about one magnetic run in fifty ended in another state."}, "notes": ["The hull is built from a list of measured and predicted phases of these elements, in the same method. Most of those were relaxed by a learned potential and then loosely by DFT, which in a few left the potential's cell as it was.", "The formation energy leaves out zero-point energy, which matters with so much hydrogen, and in our tests those of compounds rich in N–H bonds lay 0.06 to 0.19 eV per atom below their measured enthalpies.", "The cohesive energy is relative to free atoms, and not to free molecules.", "An organic compound can lie far above the hull and still keep, since its bonds change only over high barriers.", "The groups are judged by their atoms' distances, and leave out bonds to metals.", "A label such as C1 counts that element's sites, in the structure's order.", "The formation energy is relative to graphite, H₂ molecules, N₂ molecules and Cl₂ molecules.", "Our list of phases has no other structure of this formula, so none was compared.", "In a crystal of molecules, the gap in r²SCAN+rVV10 was typically 35 to 45% narrower than by G₀W₀ in our tests."], "values": {"formation_energy_eV_per_atom": -0.334, "energy_above_hull_meV_per_atom": 139, "cohesive_energy_eV_per_atom": 4.2, "band_gap_eV": 4.76, "gap_is_direct": false, "least_direct_gap_eV": 4.77, "density_g_per_cm3": 1.49, "volume_Å3_per_atom": 9.76, "magnetic_order": "none", "covalent_groups_of_non_metals_per_formula_unit": {"C5H11N3": 1}, "dimensions_of_bonding": 0, "is_polar": true, "nearest_neighbours_Å": {"H–N": 1.03, "C–H": 1.08, "C–C": 1.36, "H–Cl": 2.05}, "neighbours": {"C1": "2 H at 1.09 Å (108° apart), 1 N at 1.48 Å and 1 C at 1.52 Å (N–C–C 109°)", "C2": "2 C at 1.36 and 1.48 Å and 1 N at 1.38 Å", "C3": "1 H at 1.08 Å and 2 N at 1.33 Å (N–C–N 108°)", "C4": "2 H at 1.09 and 1.10 Å (106° apart) and 2 C at 1.48 and 1.52 Å (C–C–C 112°)", "C5": "1 H at 1.08 Å, 1 C at 1.36 Å and 1 N at 1.38 Å (C–C–N 107°)", "H1 and H7": "1 N at 1.03 Å, facing 1 Cl at 2.26 to 2.27 Å (N–H···Cl 143 to 146°)", "H2, H3, H5, H6, H9 and H11": "1 C at 1.08 to 1.10 Å", "H4, H8 and H10": "1 N at 1.03 to 1.05 Å, facing 1 Cl at 2.05 to 2.13 Å (N–H···Cl 154 to 175°)", "N1": "3 H (2 at 1.03 and 1 at 1.05 Å) and 1 C at 1.48 Å", "N2 and N3": "1 H at 1.03 Å and 2 C at 1.33 to 1.38 Å (C–N–C 110°)", "Cl1": "2 H at 2.09 and 2.13 Å (98° apart)", "Cl2": "1 H at 2.05 Å"}, "lowest_mixture_of_other_formulas": [{"formula": "NH4Cl", "space_group": "P-43m", "share_of_atoms": 0.571, "formation_energy_eV_per_atom": -0.706, "structure_is_from": "the Materials Project"}, {"formula": "C", "share_of_atoms": 0.238}, {"formula": "NH3", "space_group": "P2_13", "share_of_atoms": 0.191, "formation_energy_eV_per_atom": -0.365, "structure_is_from": "the Materials Project"}], "energy_above_that_mixture_meV_per_atom": 139}, "measured": ["Measured at 150 K: a = 4.436 Å, b = 12.628 Å, c = 7.559 Å and β = 91.91° (Louhibi et al., Acta Crystallographica E, 2015; COD 2241202). The relaxed volume is 3.2% smaller. In the measured cell, the relaxed fractional coordinates put every atom but H within 0.10 Å of its measured place, and every H within 0.22 Å. A measured place of H is often rough, above all where it was found with X-rays, which hardly see H and put it too near the atom that it is bonded to.", "Measured: volume 10.08 Å³/atom (150 K, diffraction)."], "structure": {"cell": {"a": 4.422, "b": 12.422, "c": 7.469, "beta": 92.66}, "sites": [["C", "2a", 0.009, 0, 0.4834], ["C", "2a", -0.01, 0.4178, 0.8215], ["C", "2a", 0.0067, 0.8152, 0.9357], ["C", "2a", 0.0853, 0.0144, 0.2884], ["C", "2a", 0.1964, 0.3375, 0.8021], ["H", "2a", 0.0221, 0.5971, 0.2916], ["H", "2a", 0.0637, 0.7835, 0.807], ["H", "2a", 0.0442, 0.5824, 0.7695], ["H", "2a", 0.1305, 0.659, 0.4813], ["H", "2a", 0.1635, 0.9435, 0.5524], ["H", "2a", 0.2215, 0.4703, 0.5032], ["H", "2a", 0.2394, 0.1404, 0.5648], ["H", "2a", 0.2935, 0.9506, 0.961], ["H", "2a", 0.3243, 0.0353, 0.2782], ["H", "2a", 0.3244, 0.2077, 0.9745], ["H", "2a", 0.3428, 0.3188, 0.6943], ["N", "2a", 0.0295, 0.1055, 0.5762], ["N", "2a", 0.1342, 0.9007, 0.0153], ["N", "2a", 0.1943, 0.2759, 0.9551], ["Cl", "2a", 0.4152, 0.5744, 0.1115], ["Cl", "2a", 0.4709, 0.7515, 0.596]], "relaxed_in": "r²SCAN+rVV10", "before_relaxation": {"source": "a measured one from the Crystallography Open Database", "space_group": "P2_1", "cell": {"a": 4.436, "b": 12.628, "c": 7.559, "beta": 91.91}, "sites": [["C", "2a", 0.001, 0, 0.4764], ["C", "2a", 0.0019, 0.4185, 0.8252], ["C", "2a", 0.0048, 0.8151, 0.9385], ["C", "2a", 0.0683, 0.0155, 0.281], ["C", "2a", 0.1983, 0.3378, 0.8024], ["H", "2a", 0.015, 0.5999, 0.316], ["H", "2a", 0.0525, 0.7867, 0.8264], ["H", "2a", 0.053, 0.5754, 0.7669], ["H", "2a", 0.115, 0.6529, 0.472], ["H", "2a", 0.147, 0.9494, 0.531], ["H", "2a", 0.2044, 0.4706, 0.5125], ["H", "2a", 0.213, 0.1379, 0.559], ["H", "2a", 0.255, 0.9419, 0.969], ["H", "2a", 0.284, 0.0336, 0.2701], ["H", "2a", 0.284, 0.2149, 0.964], ["H", "2a", 0.3185, 0.3264, 0.7025], ["N", "2a", 0.0241, 0.1039, 0.5692], ["N", "2a", 0.1236, 0.902, 0.012], ["N", "2a", 0.1904, 0.2751, 0.9519], ["Cl", "2a", 0.4315, 0.5736, 0.1193], ["Cl", "2a", 0.4716, 0.7505, 0.5969]]}}, "notes_on_the_results": {"notes": ["DFT reaches this structure both by itself and after a learned potential has taken the relaxation's first steps. No distortion of lower symmetry was looked for, except any that an order of spins or orbitals brings, so the crystal may be unstable against one.", "The strongest bonds, judged by their lengths, form separate C₅H₁₁N₃ groups and single Cl atoms, and the shortest contact between those is H–Cl at 2.05 Å. Between atoms other than H it is N–Cl at 3.09 Å.", "The relaxed crystal is itself among the listed phases, and the Materials Project or the COD lists a sample in its space group.", "No moments survive from a start with parallel spins.", "The band gap is indirect, from a point near k = (0.05, 0, −0.41) to Γ. The least direct gap lies at a point near k = (0, 0, 0.33). Here k is in the reciprocal axes of the conventional cell."]}, "run_times": {"relaxation_and_ground_state": ["The learned potential PET-MAD, first guess at the structure, which DFT may not use (42 atoms): 25 s on 4 vCPUs (Intel Xeon).", "r²SCAN+rVV10 single point, 2 runs (42 atoms, spin-polarised): 16 s (24 k-points) and 17 s (20 k-points) on 16 vCPUs (AMD EPYC).", "r²SCAN+rVV10 relaxation, 4 runs (42 atoms): from 7 s (16 k-points, 4 steps) to 25 s (20 k-points, 12 steps) on 16 vCPUs (AMD EPYC), summing to 66 s.", "r²SCAN+rVV10 single point with band energies, 3 runs (42 atoms, 24 k-points): from 10 s (bands at 20 k-points) to 23 s (bands at 86 k-points) on 16 vCPUs (AMD EPYC), summing to 44 s.", "Together these used 40 vCPU-minutes."]}}